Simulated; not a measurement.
{"formula": "AgNpO2(SeO3)", "space_group": "P-1", "property": "relaxed structure and formation energy", "method": {"name": "r²SCAN", "program": "dft", "known_error": "On compounds of Pa to Cm in our tests, with or without rVV10, it missed over 50 measured formation enthalpies by 0.07 to 0.08 eV per atom and 147 volumes by 2.2% on average."}, "notes": ["A learned potential took the relaxation's first steps, and DFT finished it. No distortion of lower symmetry was looked for, except any that an order of spins or orbitals brings, so the crystal may be unstable against one.", "The values with spin–orbit coupling rest on a further run, with no atom moved and the spins started along c. All the others leave it out. With Pa to Cm we haven't tested the coupling's effect on the formation energy against measurement, and it can differ much between functionals and between programs.", "The hull is built from a list of measured and predicted phases of these elements, in the same method. Most of those were relaxed by a learned potential and then loosely by DFT, which in a few left the potential's cell as it was.", "In our tests the cohesive energies of 22 transition metals missed by 0.4 eV per atom on average, and a compound carries its elements' errors in proportion.", "In our tests the cohesive energies of Th to Cm missed by up to 1 eV per atom.", "A label such as Ag1 counts that element's sites, in the structure's order.", "The formation energy is relative to fcc Ag, α-Np, trigonal Se and O₂ molecules.", "A partly filled 5f shell has several states in r²SCAN, and a calculation can end in one that is up to 0.1 eV per atom above the lowest, with another gap and another ranking of the magnetic orders.", "The moments on neptunium are the spins alone, without the orbital moment, which opposes the spin and is usually as large or larger. The real moments on neptunium, and their order, may be quite different, or they may vanish.", "Neptunium has no stable isotope, so this crystal is radioactive.", "With spin–orbit coupling a gap in r²SCAN is usually too narrow, so it needn't be nearer the real one than the gap without.", "r²SCAN can choose the wrong magnetic order, or give one to a crystal that really has none."], "caution": "Some of these results are doubtful; see the notes after them.", "values": {"formation_energy_eV_per_atom": -1.828, "energy_above_hull_meV_per_atom": 0, "cohesive_energy_eV_per_atom": 4.82, "band_gap_eV": 1.78, "gap_is_direct": false, "least_direct_gap_eV": 1.79, "density_g_per_cm3": 7.04, "volume_Å3_per_atom": 14.86, "magnetic_order": "ferromagnetic", "kind_of_order_is_decided_in_this_method": false, "net_moment_μB_per_formula_unit": 2.0, "formation_energy_with_spin_orbit_eV_per_atom": -1.834, "band_gap_with_spin_orbit_eV": 1.6, "dimensions_of_bonding": 3, "is_polar": false, "nearest_neighbours_Å": {"Se–O": 1.68, "Np–O": 1.85, "Ag–O": 2.32}, "neighbours": {"Ag1": "6 O at 2.32 to 2.85 Å [2 more O at 3.03 to 3.11 Å]", "Ag2": "5 O at 2.36 to 2.68 Å and 1 Ag at 2.84 Å [1 more O at 3.02 Å]", "Np1 and Np2": "7 O (2 at 1.85 to 1.88 and 5 at 2.39 to 2.54 Å, the nearest two 177 to 178° apart) [distorted NpO₇ pentagonal bipyramid]", "Se1 and Se2": "3 O at 1.68 to 1.73 Å [SeO₃ trigonal pyramid]", "O1": "1 Se at 1.70 Å, 1 Np at 2.46 Å and 2 Ag at 2.50 and 2.85 Å", "O2": "1 Se at 1.68 Å and 1 Np at 2.40 Å", "O3, O4 and O5": "1 Se at 1.72 to 1.73 Å, 2 Ag at 2.32 to 2.64 Å and 1 Np at 2.39 to 2.47 Å", "O6": "1 Se at 1.71 Å, 1 Np at 2.42 Å and 1 Ag at 2.54 Å", "O7 and O9": "2 Np (1 at 1.87 to 1.88 and 1 at 2.48 to 2.54 Å) and 1 Ag at 2.52 to 2.68 Å", "O8 and O10": "2 Np (1 at 1.85 to 1.86 and 1 at 2.43 to 2.48 Å) (154 to 164° apart)"}, "shortest_distances_of_other_pairs_Å": {"Ag–Se": 3.14, "Ag–Np": 3.58}, "lowest_mixture_of_other_formulas": [{"formula": "Ag2SeO3", "space_group": "P2_1/c", "share_of_atoms": 0.375, "formation_energy_eV_per_atom": -0.561, "structure_is_from": "the Materials Project"}, {"formula": "Np2O5", "space_group": "C2/c", "share_of_atoms": 0.292, "formation_energy_eV_per_atom": -3.315, "structure_is_from": "the Materials Project"}, {"formula": "Np(SeO3)2", "space_group": "P2_1/c", "share_of_atoms": 0.188, "formation_energy_eV_per_atom": -1.77, "structure_is_from": "the Materials Project"}, {"formula": "NpO2(SeO3)", "space_group": "P2_1/m", "share_of_atoms": 0.146, "formation_energy_eV_per_atom": -2.054, "structure_is_from": "the Materials Project"}], "energy_above_that_mixture_meV_per_atom": -20}, "measured": ["Measured at 193 K: a = 7.107 Å, b = 8.350 Å, c = 8.355 Å, α = 89.35°, β = 77.03° and γ = 76.56° (Albrecht-Schmitt et al., Inorganic Chemistry, 2003; COD 4313777). The relaxed volume is 1.3% larger. In the measured cell, the relaxed fractional coordinates put every atom within 0.08 Å of its measured place.", "Measured: volume 14.67 Å³/atom (193 K, diffraction)."], "structure": {"cell": {"a": 7.15, "b": 8.384, "c": 8.364, "alpha": 89.5, "beta": 77.06, "gamma": 76.93}, "sites": [["Ag", "2i", 0.1108, 0.0974, 0.1014], ["Ag", "2i", 0.1898, 0.023, 0.5042], ["Np", "2i", 0.3829, 0.2846, 0.7635], ["Np", "2i", 0.4949, 0.7579, 0.7573], ["Se", "2i", 0.0919, 0.6321, 0.6166], ["Se", "2i", 0.152, 0.715, 0.1551], ["O", "2i", 0.0858, 0.1788, 0.7746], ["O", "2i", 0.1092, 0.5161, 0.7802], ["O", "2i", 0.1481, 0.255, 0.3289], ["O", "2i", 0.1997, 0.7855, 0.6591], ["O", "2i", 0.2175, 0.8311, 0.989], ["O", "2i", 0.2612, 0.7905, 0.2899], ["O", "2i", 0.3615, 0.2631, 0.9898], ["O", "2i", 0.4102, 0.3001, 0.5376], ["O", "2i", 0.4783, 0.9823, 0.7234], ["O", "2i", 0.4957, 0.4633, 0.2184]], "relaxed_in": "r²SCAN", "before_relaxation": {"source": "a measured one from the Crystallography Open Database", "space_group": "P-1", "cell": {"a": 7.107, "b": 8.35, "c": 8.355, "alpha": 89.35, "beta": 77.03, "gamma": 76.56}, "sites": [["Ag", "2i", 0.1135, 0.0943, 0.1027], ["Ag", "2i", 0.1931, 0.0262, 0.5084], ["Np", "2i", 0.3852, 0.2809, 0.7642], ["Np", "2i", 0.4969, 0.7539, 0.7583], ["Se", "2i", 0.0937, 0.6329, 0.6165], ["Se", "2i", 0.1505, 0.7143, 0.1535], ["O", "2i", 0.0885, 0.1779, 0.7808], ["O", "2i", 0.1131, 0.5169, 0.7792], ["O", "2i", 0.1477, 0.2559, 0.3307], ["O", "2i", 0.2007, 0.7856, 0.658], ["O", "2i", 0.218, 0.8255, 0.9845], ["O", "2i", 0.257, 0.7942, 0.2863], ["O", "2i", 0.3653, 0.2632, 0.9916], ["O", "2i", 0.4107, 0.2911, 0.5372], ["O", "2i", 0.478, 0.9798, 0.7301], ["O", "2i", 0.4889, 0.4697, 0.2221]]}}, "notes_on_the_results": {"notes": ["One compound that might be among its lowest competing phases, Np₃O₄(SeO₃)₃ (from the Materials Project, space group Pbca, with 152 atoms in its primitive cell), went uncalculated, so the energy above the hull may be too low.", "Through its 6 O, Ag1 shares edges with 1 Ag, 3 Np and 2 Se, and corners with 3 Ag (Ag–O–Ag 95 to 134°), 1 Np and 1 Se. Through its 5 O, Ag2 shares edges with 2 Np, and corners with 3 Ag (Ag–O–Ag 95 to 134°), 2 Np and 4 Se. Through its 7 O, Np1 shares edges with 2 Ag, and corners with 1 Ag, 4 Np and 3 Se. Through its 7 O, Np2 shares edges with 3 Ag, and corners with 2 Ag, 4 Np and 3 Se. Through its 3 O, Se1 shares an edge with 1 Ag, and corners with 2 Ag and 3 Np. Through its 3 O, Se2 shares an edge with 1 Ag, and corners with 3 Ag and 3 Np.", "Another structure of this formula, a measured one (COD 4313776) in space group P2_1/c, lies 15 meV per atom above the crystal.", "The relaxed crystal is itself among the listed phases, one from the Materials Project, and the Materials Project or the COD lists a sample in its space group.", "The magnetic order is undecided, since the runs disagree on how the lowest states rank.", "The magnetic order is in doubt, since the runs that ranked the orders may have filled the orbitals differently.", "The band gap is indirect, from the zone-boundary point k = (0.5, 0, 0) to the zone-boundary point k = (0.5, 0.5, 0.5). Both edges of the gap belong to the majority spin. The least direct gap within one spin lies at the zone-boundary point k = (0.5, 0, 0.5). r²SCAN puts the filled 5f levels of neptunium too high and the empty ones too low, so the real gap may be much wider than r²SCAN's, as it was by 1.5 to 2 eV in our tests of three dioxides. Here k is in the reciprocal axes of the conventional cell.", "Its band edges weren't searched for again with spin–orbit coupling, so its gap with that may be too wide."]}, "run_times": {"relaxation_and_ground_state": ["The learned potential PET-OMat, first guess at the structure, which DFT may not use (32 atoms): 18 s on 4 vCPUs (AMD EPYC).", "r²SCAN single point, 74 runs: from 46 s (32 atoms, 24 k-points, spin-polarised, light settings) to 25 min (64 atoms, 12 k-points, spin-polarised, light settings) on 16 vCPUs (AMD EPYC), summing to 8.5 h.", "r²SCAN single point, 3 runs (spin-polarised): from 12 min (32 atoms, 96 k-points) to 37 min (64 atoms, 48 k-points) on 32 vCPUs, summing to 80 min.", "r²SCAN relaxation, with its SCF unconverged, 3 runs (spin-polarised): from 2.9 min (32 atoms, 24 k-points) to 7.4 min (64 atoms, 12 k-points) on 16 vCPUs (AMD EPYC), summing to 16 min.", "r²SCAN relaxation, 3 runs (spin-polarised): from 9.2 min (32 atoms, 24 k-points, 4 steps) to 22 min (64 atoms, 12 k-points, 2 steps) on 32 vCPUs (AMD EPYC), summing to 50 min.", "r²SCAN single point, with its SCF unconverged, 3 runs (spin-polarised): from 4.0 min (64 atoms, 12 k-points, light settings) to 13 min (64 atoms, 48 k-points) on 16 vCPUs (AMD EPYC), summing to 28 min.", "r²SCAN single point with band energies, with its SCF unconverged, 2 runs (32 atoms, 96 k-points, spin-polarised): 8.0 min (bands at 66 k-points) and 9.2 min (bands at 107 k-points) on 16 vCPUs (AMD EPYC).", "r²SCAN single point with band energies, 2 runs (32 atoms, 96 k-points, spin-polarised): 13 min (bands at 107 k-points) and 18 min (bands at 66 k-points) on 32 vCPUs.", "r²SCAN single point with band energies (32 atoms, 12 k-points, bands at 21 k-points, spin-polarised): 6.1 min on 16 vCPUs (AMD EPYC).", "r²SCAN+SOC single point with band energies (32 atoms, 12 k-points, bands at 21 k-points): 29 min on 16 vCPUs (AMD EPYC).", "Together these used 247 vCPU-hours."]}}